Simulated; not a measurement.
{"formula": "Cs2SnI2Cl2", "space_group": "I4/mmm", "property": "orbital make-up of the electronic states", "method": {"name": "r²SCAN+rVV10, with Löwdin's projections of the states", "program": "our DFT code", "known_error": "In our tests on 61 crystals, our DFT code and VASP agreed within 0.05 eV on a centre and 1 point on a share nine times in ten, but another choice of orbitals often changes a share by 10 to 60% of itself, and typically moves a centre by 0.1 eV, or by 0.3 for an early metal's d and 0.7 for a metal's p."}, "notes": ["Our DFT code projects the states on free atoms' orbitals, made orthogonal by Löwdin's method, and our own script averages over energy, so counts and shares are approximate.", "A shell's centre is the mean energy of the middle 80% of its filled states, over all its element's atoms, and its marks are the means around their 10% and 90% points. Its count includes its share of the bonds, so a formally empty shell has one too.", "Energies are from the valence-band top, and states are counted down to −17 eV. A shell may have gaps between its marks, so its centre is a mean and needn't be a level. Weight in a distant band can pull a mark far out, and the centre too.", "The shares of the highest filled and the lowest empty state are means over any states that are degenerate with them. Those within 0.3 eV can differ, since a flatter band nearby can outweigh that state.", "The rest of the states lies in shells that aren't named, such as most elements' outer s, or in no orbital, as between the atoms. Most metals' empty p shells aren't projected on, so their neighbours' counts and shares take in part of that weight.", "The empty d shell of Cs isn't projected on, so the other atoms' shares take in part of that weight.", "These states are calculated without spin–orbit coupling, which would split Cs 5p, I 5p and Sn 5p.", "The remaining notes are on the crystal's structure and ground state.", "The gap of a halide in r²SCAN+rVV10 is typically 25 to 35% too narrow, by our tests.", "With spin–orbit coupling a gap in r²SCAN+rVV10 is usually too narrow, so it needn't be nearer the real one than the gap without."], "structure": {"cell": {"a": 5.555, "c": 18.804}, "sites": [["Cs", "4e", 0, 0, 0.3711], ["Sn", "2a", 0, 0, 0], ["I", "4e", 0, 0, 0.1681], ["Cl", "4c", 0, 0.5, 0]], "relaxed_in": "r²SCAN+rVV10", "starting_structure": "a calculated one from the Open Quantum Materials Database"}, "values": {"filled_shells": {"Cs 5p": {"electrons_per_atom": 6.0, "centre_eV": -8.48, "lower_mark_eV": -8.6, "upper_mark_eV": -8.4}, "Sn 5s": {"electrons_per_atom": 1.9, "centre_eV": -5.67, "lower_mark_eV": -9.0, "upper_mark_eV": -0.8}, "Sn 5p": {"electrons_per_atom": 1.5, "centre_eV": null, "lower_mark_eV": null, "upper_mark_eV": -2.4}, "I 5p": {"electrons_per_atom": 5.6, "centre_eV": -2.1, "lower_mark_eV": -3.1, "upper_mark_eV": -1.5}, "Cl 3p": {"electrons_per_atom": 5.6, "centre_eV": -3.82, "lower_mark_eV": -5.8, "upper_mark_eV": -2.8}}, "shares_within_0.3_eV_of_the_valence_band_top_percent": {"Sn 5s": 35, "Cl 3p": 30, "I 5p": 26, "Sn 5p": 4, "the rest": 3}, "shares_within_0.3_eV_of_the_conduction_band_bottom_percent": {"Sn 5p": 80, "I 5p": 3, "Cl 3p": 2, "Sn 5s": 1, "the rest": 15}, "shares_of_the_highest_filled_state_percent": {"Sn 5s": 39, "Cl 3p": 36, "I 5p": 22, "the rest": 3}, "shares_of_the_lowest_empty_state_percent": {"Sn 5p": 81, "I 5p": 2, "the rest": 17}}, "ground_state": {"method": "r²SCAN+rVV10", "program": "our DFT code", "energy_above_hull_meV_per_atom": 0, "magnetic_order": "none"}, "notes_on_the_results": {"notes": ["Part of Sn 5p lies far down, among the s bands, which pull its lower mark down to −15.0 eV, and can pull its centre too, which comes out at −5.50 eV, so neither is given as a value.", "The highest energy at which Cs 5p holds most of the states is −8.37 eV, and the next band begins 0.05 eV above that."]}, "run_times": {"this_property": ["Our DFT code, r²SCAN+rVV10 single point with density of states (7 atoms, 5×5×5 k-mesh, 11×11×11 k-mesh for the density of states): 11 s on 16 vCPUs (AMD EPYC)."]}}